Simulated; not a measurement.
{"formula": "Sr3Ti2O7", "space_group": "I4/mmm", "property": "relaxed structure and ground state", "method": {"name": "vdW-DF3-opt2", "program": "VASP 6.6.1", "in_general": "The crystal is relaxed with density functional theory in VASP, a plane-wave PAW code, using vdW-DF3-opt2, a nonlocal van der Waals functional, with spin. DFT starts from a learned potential's guess (PET-MAD or PET-OMat) where that lies near the starting structure, and from the starting structure too where the guess goes far. A few collinear magnetic orders are tried wherever a moment survives, and the relaxation keeps the starting symmetry unless such an order lowers it. All this is at 0 K, for perfectly ordered crystals, without zero-point energy, spin–orbit coupling or a Hubbard U. VASP gives the energies, forces and stresses, and our own optimiser moves the atoms and the cell, with the stress corrected for the finite cutoff."}, "structure": {"cell": {"a": 3.899, "c": 20.326}, "sites": [["Sr", "2a", 0, 0, 0], ["Sr", "4e", 0, 0, 0.1843], ["Ti", "4e", 0, 0, 0.4024], ["O", "2b", 0, 0, 0.5], ["O", "4e", 0, 0, 0.306], ["O", "8g", 0, 0.5, 0.0961]], "relaxed_in": "vdW-DF3-opt2", "starting_structure": "a measured one from the Crystallography Open Database", "before_relaxation": {"space_group": "I4/mmm", "cell": {"a": 3.899, "c": 20.4}, "sites": [["Sr", "2a", 0, 0, 0], ["Sr", "4e", 0, 0, 0.185], ["Ti", "4e", 0, 0, 0.405], ["O", "2b", 0, 0, 0.5], ["O", "4e", 0, 0, 0.31], ["O", "8g", 0, 0.5, 0.095]]}}, "values": {"volume_Å3_per_atom": 12.88, "density_g_per_cm3": 5.06, "formation_energy_eV_per_atom": -3.36, "band_gap_eV": 1.93, "least_direct_gap_eV": 2.19, "magnetic_order": "none"}, "measured": ["Measured at an unlisted temperature: a = 3.899 Å and c = 20.400 Å (Roczniki Chemii 33, 239, 1959; COD 1530317). The relaxed volume is 0.4% smaller. In the measured cell, the relaxed fractional coordinates put every atom within 0.09 Å of its measured place."], "notes_on_the_results": {"notes": ["Relaxed Sr₃Ti₂O₇: space group I4/mmm, 12 atoms in the primitive cell, 12.88 Å³ per atom, 5.06 g/cm³", "Neighbours: Sr1 has 12 O at 2.76 Å [SrO₁₂ cuboctahedron]. Sr2 has 9 O (1 at 2.47, 4 at 2.65 and 4 at 2.76 Å). Ti has 6 O (4 at 1.95, 1 at 1.96 and 1 at 1.98 Å) [TiO₆ octahedron]. O1 has 2 Ti at 1.98 Å (180° apart) and 4 Sr at 2.76 Å. O2 has 1 Ti at 1.96 Å and 5 Sr (1 at 2.47 and 4 at 2.76 Å). O3 has 2 Ti at 1.95 Å (178° apart) and 4 Sr (2 at 2.65 and 2 at 2.76 Å). The shortest Sr–Ti distance is 3.27 Å, Sr–Sr 3.75 Å and Ti–Ti 3.90 Å.", "Formation energy: −3.360 eV per atom, from fcc Sr (space group Fm-3m), ω-Ti (space group P6/mmm; vdW-DF3-opt2 puts this form 12 meV per atom lower than hcp Ti) and O₂ molecules.", "Magnetism: no moments survive from a start with parallel spins.", "Band gap (vdW-DF3-opt2): 1.93 eV, indirect, from the zone-boundary point k = (0.5, 0.5, 0) to Γ. The least direct gap is 2.19 eV, at Γ. Here k is in the reciprocal axes of the conventional cell."]}, "run_times": {"this_calculation": ["VASP, vdW-DF3-opt2 single point, 2 runs (12 atoms): 64 s (49 k-points, spin-polarised, light settings) and 64 s (128 k-points) on 16 vCPUs.", "The learned potential PET-OMat, finite-difference Hessian to precondition DFT's relaxation (12 atoms): 11 s on 4 vCPUs (AMD EPYC).", "VASP, vdW-DF3-opt2 relaxation (12 atoms, 49 k-points, 3 steps): 75 s on 16 vCPUs (AMD EPYC).", "VASP, vdW-DF3-opt2 single point with band energies (12 atoms, 64 k-points, bands at 76 k-points): 2.3 min on 16 vCPUs (Intel Xeon).", "Together these used 92 vCPU-minutes."]}}